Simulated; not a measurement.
{"molecule": "Ru(O)H2", "what": "The cross section and rate for the ionisation of dihydridooxoruthenium by electrons, with its polarisability, in the gas", "formula": "H2ORu", "about": "Each species is calculated as one molecule in vacuum, in its lowest form found. Molecules are chosen to fill series, and some have never been made.", "series": ["The ions of M(O)H2, in the gas", "The ions of Ru(O)X2, in the gas", "The ions of RuOₙH2, in the gas", "The ions of Ru(O)Hₙ, in the gas"], "method": {"structure": "The lowest form found of the neutral, a triplet, from starts that the learned potential OrbMol-v2 proposed. It was relaxed in ωB97X-D3(BJ), in PySCF.", "cross_section": "The binary-encounter-Bethe (BEB) model of Kim and Rudd (Phys. Rev. A 50, 3954), a formula with no fitted constant, on the binding and kinetic energies of Hartree–Fock orbitals from PySCF 2.15.1. Those are in def2-TZVP. The level with the largest share (60%) of the orbital that ωB97X-D3(BJ)'s ion lacks is moved to ωB97M-V's vertical ionisation energy, as is any that lies above that, and the others keep Hartree–Fock's energies, which are often too deep. The rates depend strongly on those levels, so they're rougher than the peak. It's the total over all the ions that a collision gives, but leaves out excitation followed by autoionisation. Orbitals of like energies are listed together. Atoms beyond Ne have that basis uncontracted, and SBKJC core potentials, after Huo and Kim (Chem. Phys. Lett. 319, 576). Ionisation from those cores is left out.", "on_G₀W₀'s_levels": "The same sum, on ωB97X-D3(BJ)'s orbitals in that basis, with their binding energies from PySCF's G₀W₀ (density-fitted, by analytic continuation), and with no level moved. Each estimates a band of the photoelectron spectrum, without spin–orbit coupling, though beyond about 20 eV a real band often breaks up into satellites. Levels that DFT puts deeper than 40 eV only keep DFT's energies, and are marked so. A level's make-up is Löwdin's, in the free atoms' orbitals. Each spin has levels of its own, which only roughly stand for the ion's multiplets.", "dipole_and_polarisability": "ωB97M-V without its VV10 term, in PySCF, with all electrons in x2c-TZVPPall and diffuse functions. The polarisability is the electronic part alone, from the dipole in small static fields."}, "checks_against_measurements": ["On 1 measured peak cross section of a transition metal's compound, BEB on Hartree–Fock's levels is off by 0.30 Å² (2.0%), but that is too few to judge. BEB on G₀W₀'s levels is off by 9.7%.", "The rates, and the cross sections away from the peak, aren't checked.", "On 23 measured first photoelectron bands of transition metals' compounds (mostly closed shells), G₀W₀ is off by a mean of 0.25 eV (2.6%) and at most 0.7 eV, which passes the limit of 5% that was set beforehand. Their deeper levels aren't checked.", "On 16 measured polarisabilities (of hydrides, halides, three metallocenes and OsO4), ωB97M-V is off by a mean of 0.31 Å³ (3.6%), which passes the limit of 6% that was set beforehand, as do its trends. It had no case like this one, so this counts as unchecked."], "doubts": ["Some of these results are doubtful; see the notes after them."], "vertical_ionisation_energy_eV": {"ωB97M-V": 9.31, "PBE0-D3(BJ)": 9.38, "r²SCAN-D4": 9.34, "B2GP-PLYP-D3(BJ)": 8.96, "CCSD(T)": 9.15}, "Hartree–Fock_orbitals_[binding_eV,kinetic_eV,electrons]": [[11.0, 43.3, 1, "moved to the ionisation energy"], [12.1, 45.3, 2], [12.1, 66.7, 2], [12.5, 53.6, 1], [13.1, 37.7, 1], [13.4, 69.9, 1], [13.8, 40.7, 1], [14.5, 51.4, 1], [15.0, 59.4, 1], [15.6, 64.6, 1], [17.2, 62.8, 1], [17.6, 63.7, 1], [32.1, 81.5, 1], [34.8, 85.1, 1], [60.2, 59.9, 3], [64.0, 59.9, 3], [87.9, 37.3, 1], [91.1, 37.2, 1], [559.9, 794.7, 2]], "BEB_cross_section_Å²": {"10 eV": 0.0441, "12 eV": 0.179, "15 eV": 0.924, "20 eV": 2.52, "30 eV": 4.72, "50 eV": 6.53, "70 eV": 7.02, "100 eV": 7.02, "200 eV": 5.88, "500 eV": 3.62, "1000 eV": 2.24}, "its_peak": {"eV": 84, "Å²": 7.09}, "BEB_rate_coefficient_for_Maxwellian_electrons_m³_per_s": {"kT = 2 eV": {"value": 1.5e-16, "with_the_methods'_highest_and_lowest_ionisation_energies": [1.5e-16, 1.7e-16]}, "kT = 3 eV": {"value": 1.3e-15, "with_the_methods'_highest_and_lowest_ionisation_energies": [1.3e-15, 1.4e-15]}, "kT = 5 eV": {"value": 8.8e-15, "with_the_methods'_highest_and_lowest_ionisation_energies": [8.8e-15, 9.1e-15]}, "kT = 10 eV": {"value": 4.7e-14, "with_the_methods'_highest_and_lowest_ionisation_energies": [4.7e-14, 4.8e-14]}}, "on_G₀W₀'s_levels": {"G₀W₀_levels_[binding_eV,kinetic_eV,electrons,make-up]": [[9.2, 66.2, 1, "49% Ru 4d, 36% O 2p"], [9.6, 67.3, 2, "76% Ru 4d"], [10.5, 67.0, 1, "100% Ru 4d"], [11.6, 29.2, 1, "57% H 1s, 28% O 2p"], [11.9, 29.1, 1, "59% H 1s, 23% O 2p"], [12.0, 46.9, 1, "37% O 2p, 35% Ru 4d"], [12.7, 56.3, 1, "55% O 2p, 38% Ru 4d"], [13.0, 48.9, 2, "60% Ru 4d, 25% H 1s"], [13.9, 63.3, 1, "46% O 2p, 36% Ru 4d"], [14.4, 62.7, 3, "52% O 2p, 41% Ru 4d"], [27.7, 84.2, 1, "85% O 2s"], [29.0, 86.0, 1, "86% O 2s"], [53.5, 60.4, 2, "99% Ru 4p", "DFT's"], [54.7, 60.1, 3, "98% Ru 4p", "DFT's"], [56.1, 59.7, 1, "97% Ru 4p", "DFT's"], [78.0, 37.4, 2, "97% Ru 4s", "DFT's"], [523.9, 793.9, 2, "100% O 1s", "DFT's"]], "BEB_cross_section_Å²": {"10 eV": 0.0702, "12 eV": 0.43, "15 eV": 1.55, "20 eV": 3.5, "30 eV": 5.94, "50 eV": 7.86, "70 eV": 8.35, "100 eV": 8.26, "200 eV": 6.82, "500 eV": 4.15, "1000 eV": 2.56}, "its_peak": {"eV": 80, "Å²": 8.38}, "BEB_rate_coefficient_for_Maxwellian_electrons_m³_per_s": {"kT = 2 eV": 2.6e-16, "kT = 3 eV": 2e-15, "kT = 5 eV": 1.3e-14, "kT = 10 eV": 6.1e-14}, "agreement": "Its first level, at 9.19 eV, is 1% below ωB97M-V's vertical ionisation energy without its spin–orbit shift. Its peak is 18% above that on Hartree–Fock's levels, and its rate at kT = 3 eV is 57% above theirs."}, "in_ωB97M-V": {"dipole_moment_D": 3.21, "mean_polarisability_Å³": 6.44}, "atoms_in_ωB97X-D3(BJ)_Å": "Ru 0.000 0.000 0.000; O 1.342 -0.812 -0.525; H 0.523 1.405 0.466; H -0.084 -0.295 1.540", "notes_on_the_results": {"doubts": ["In the reference determinant of CCSD(T), Ru(O)H2⁺ at the neutral's structure is a mixture of spins (⟨S²⟩ is 0.96, against 0.75 for a pure doublet), which makes CCSD(T) less sure."]}, "run_times": ["ωB97X-D3(BJ) relaxations of a neutral species, with its vibrations, and its single points in four functionals and with spin–orbit coupling, and its ions at that structure, its Hartree–Fock orbitals and its dipole in small fields, in PySCF (4 atoms): 404 s on 4 vCPUs (AMD EPYC).", "ωB97X-D3(BJ) single points of a neutral and its cation, with the neutral's Hartree–Fock orbitals and G0W0 levels, in PySCF (4 atoms): 27 s on 4 vCPUs (Intel Xeon)."]}